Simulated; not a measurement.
{"material": "amorphous Tb₀.₆Si₀.₄O₁.₇ on 4H-SiC", "family": "amorphous insulators on GaN and silicon carbide", "design": {"channel": "4H-SiC", "host": "Tb", "guest": "Si", "share": 0.4, "nitrogen": 0}, "what": "one periodic stack of amorphous Tb₀.₆Si₀.₄O₁.₇ and 4H-SiC(0001), with two interfaces", "formula": "Tb22C120H24O75Si135", "method": "Quenched from the melt with the learned potential PET-MAD, and partly relaxed in r²SCAN (our DFT code) with the channel's inner planes held. The barriers use this stack's line-up, HSE06 edges for the channel, and dielectric-dependent PBE0 edges for the vibrating glass. The channel is two mirrored halves, whose backs are capped with hydrogen and face each other across a gap.", "check_against_measurements": {"summary": "Barriers for holes were compared with 18 photoemission values from three groups, mostly of simple oxides on GaN. A change of insulator within one group's values was 0.63 eV off, against 1.03 eV for predicting no change, but among the metal oxides alone it was hardly better than predicting no change. Barriers for electrons failed the same check (1.6 eV off, no better than no change), and oxynitrides, the interface's own dipole and the other properties are unchecked.", "properties": {"barrier for holes": {"bar": "missed, with an error in a change of 0.63 eV, where 0.5 was allowed and predicting no change gives 1.03", "least_change_taken_as_resolved": "0.65 eV"}}, "failed": {"barrier for electrons": "an error in a change of 1.63 eV, against a bar of 0.50 and 1.60 for predicting no change"}}, "known_limit": "Against 12 measured cases on GaN and SiC, ten of this method's conduction edges were within about 0.8 eV, as often high as low. MgO's was about 3 eV too low, and that of an oxide of Al and Ti 1.5 eV too high. So a change in the barrier for electrons between insulators was no better than predicting none. Where our DFT code holds a lanthanide's 4f shell in the core, it uses pslibrary's PAW files with an added f projector. That projector was set by agreement with VASP, so a repeat in VASP isn't wholly independent.", "caveats": ["The learned potential treated Tb as Y. DFT has Tb with its 4f shell in the core, so the edges leave out any 4f levels.", "By our own rule, a cell is partly crystallised if its cations' strongest Bragg peak is over half a perfect crystal's. Glassy ones have 0.15 to 0.4 of it, and some lie between.", "The hybrid's gaps of these glasses can miss those of real films by about 2 eV either way. Silica's is 9.9 eV against a measured 8.9 (Afanas'ev and Stesmans, 2000), and MgO's barriers on GaN are 2.3 eV for holes and 0.1 for electrons, against a measured 1.2 and 2.8 (Supardan and colleagues, 2019)."], "quench_ps": 13.8, "partly_crystallised": false, "strongest_bragg_peak_of_the_cations": 0.245, "barriers_ev": {"electrons": 0.39, "holes": 3.08}, "r2scan_gap_at_one_k_point_ev": 2.602, "largest_force_left_ev_angstrom": 0.042, "structure_from_learned_potential": {"lattice_angstrom": [[9.228, 5.328, 0.0], [-9.228, 5.328, 0.0], [0.0, 0.0, 45.56]], "sites_fractional": [["Si", 0.0043, 0.5045, 0.6031], ["Si", 0.1663, 0.8404, 0.6027], ["Si", 0.9994, 0.9994, 0.603], ["Si", 0.1692, 0.3371, 0.6017], ["Si", 0.3351, 0.6707, 0.5999], ["Si", 0.3351, 0.1717, 0.6016], ["Si", 0.5013, 0.502, 0.5992], ["Si", 0.6719, 0.8297, 0.6004], ["Si", 0.4939, 0.9999, 0.6016], ["Si", 0.667, 0.3367, 0.6028], ["Si", 0.8368, 0.6649, 0.6008], ["Si", 0.8311, 0.1644, 0.6013], ["C", 0.1687, 0.6724, 0.5886], ["C", 0.3316, 0.0031, 0.5875], ["C", 0.1659, 0.1693, 0.5886], ["C", 0.3329, 0.5022, 0.5868], ["C", 0.5033, 0.8352, 0.588], ["C", 0.5023, 0.336, 0.5875], ["C", 0.6689, 0.6646, 0.5866], ["C", 0.8345, 0.0004, 0.5876], ["C", 0.6647, 0.1677, 0.5888], ["C", 0.8358, 0.4978, 0.588], ["C", 0.0006, 0.8354, 0.5876], ["C", 0.0008, 0.3344, 0.5891], ["Si", 0.1666, 0.6679, 0.5466], ["Si", 0.3326, 0.0003, 0.5463], ["Si", 0.166, 0.1669, 0.5467], ["Si", 0.3327, 0.5, 0.5456], ["Si", 0.5006, 0.8338, 0.5462], ["Si", 0.5008, 0.3336, 0.5461], ["Si", 0.6673, 0.6664, 0.5457], ["Si", 0.8339, 0.0001, 0.5463], ["Si", 0.6661, 0.1671, 0.5467], ["Si", 0.8337, 0.4991, 0.5466], ["Si", 0.0004, 0.8341, 0.5465], ["Si", 0.0001, 0.3334, 0.5468], ["C", 0.1667, 0.5, 0.5325], ["C", 0.3333, 0.8333, 0.5325], ["C", 0.1667, 1.0, 0.5325], ["C", 0.3333, 0.3333, 0.5325], ["C", 0.5, 0.6667, 0.5325], ["C", 0.5, 0.1667, 0.5325], ["C", 0.6667, 0.5, 0.5325], ["C", 0.8333, 0.8333, 0.5325], ["C", 0.6667, 1.0, 0.5325], ["C", 0.8333, 0.3333, 0.5325], ["C", 0.0, 0.6667, 0.5325], ["C", 0.0, 0.1667, 0.5325], ["Si", 0.1667, 0.5, 0.491], ["Si", 0.3333, 0.8333, 0.491], ["Si", 0.1667, 1.0, 0.491], ["Si", 0.3333, 0.3333, 0.491], ["Si", 0.5, 0.6667, 0.491], ["Si", 0.5, 0.1667, 0.491], ["Si", 0.6667, 0.5, 0.491], ["Si", 0.8333, 0.8333, 0.491], ["Si", 0.6667, 1.0, 0.491], ["Si", 0.8333, 0.3333, 0.491], ["Si", 0.0, 0.6667, 0.491], ["Si", 0.0, 0.1667, 0.491], ["C", 0.1667, 0.6667, 0.4771], ["C", 0.3333, 0.0, 0.4771], ["C", 0.1667, 0.1667, 0.4771], ["C", 0.3333, 0.5, 0.4771], ["C", 0.5, 0.8333, 0.4771], ["C", 0.5, 0.3333, 0.4771], ["C", 0.6667, 0.6667, 0.4771], ["C", 0.8333, 0.0, 0.4771], ["C", 0.6667, 0.1667, 0.4771], ["C", 0.8333, 0.5, 0.4771], ["C", 0.0, 0.8333, 0.4771], ["C", 0.0, 0.3333, 0.4771], ["Si", 0.1667, 0.6667, 0.4357], ["Si", 0.3333, 0.0, 0.4357], ["Si", 0.1667, 0.1667, 0.4357], ["Si", 0.3333, 0.5, 0.4357], ["Si", 0.5, 0.8333, 0.4357], ["Si", 0.5, 0.3333, 0.4357], ["Si", 0.6667, 0.6667, 0.4357], ["Si", 0.8333, 0.0, 0.4357], ["Si", 0.6667, 0.1667, 0.4357], ["Si", 0.8333, 0.5, 0.4357], ["Si", 0.0, 0.8333, 0.4357], ["Si", 0.0, 0.3333, 0.4357], ["C", 1.0, 0.5, 0.422], ["C", 0.1667, 0.8333, 0.422], ["C", 0.0, 0.0, 0.422], ["C", 0.1667, 0.3333, 0.422], ["C", 0.3333, 0.6667, 0.422], ["C", 0.3333, 0.1667, 0.422], ["C", 0.5, 0.5, 0.422], ["C", 0.6667, 0.8333, 0.422], ["C", 0.5, 1.0, 0.422], ["C", 0.6667, 0.3333, 0.422], ["C", 0.8333, 0.6667, 0.422], ["C", 0.8333, 0.1667, 0.422], ["Si", 1.0, 0.5, 0.3804], ["Si", 0.1667, 0.8333, 0.3804], ["Si", 0.0, 0.0, 0.3804], ["Si", 0.1667, 0.3333, 0.3804], ["Si", 0.3333, 0.6667, 0.3804], ["Si", 0.3333, 0.1667, 0.3804], ["Si", 0.5, 0.5, 0.3804], ["Si", 0.6667, 0.8333, 0.3804], ["Si", 0.5, 1.0, 0.3804], ["Si", 0.6667, 0.3333, 0.3804], ["Si", 0.8333, 0.6667, 0.3804], ["Si", 0.8333, 0.1667, 0.3804], ["C", 0.1667, 0.6667, 0.3666], ["C", 0.3333, 0.0, 0.3666], ["C", 0.1667, 0.1667, 0.3666], ["C", 0.3333, 0.5, 0.3666], ["C", 0.5, 0.8333, 0.3666], ["C", 0.5, 0.3333, 0.3666], ["C", 0.6667, 0.6667, 0.3666], ["C", 0.8333, 0.0, 0.3666], ["C", 0.6667, 0.1667, 0.3666], ["C", 0.8333, 0.5, 0.3666], ["C", 0.0, 0.8333, 0.3666], ["C", 0.0, 0.3333, 0.3666], ["H", 0.1667, 0.6667, 0.3431], ["H", 0.3333, 0.0, 0.3431], ["H", 0.1667, 0.1667, 0.3431], ["H", 0.3333, 0.5, 0.3431], ["H", 0.5, 0.8333, 0.3431], ["H", 0.5, 0.3333, 0.3431], ["H", 0.6667, 0.6667, 0.3431], ["H", 0.8333, 0.0, 0.3431], ["H", 0.6667, 0.1667, 0.3431], ["H", 0.8333, 0.5, 0.3431], ["H", 0.0, 0.8333, 0.3431], ["H", 0.0, 0.3333, 0.3431], ["Si", 0.9982, 0.501, 0.9994], ["Si", 0.17, 0.8338, 0.9981], ["Si", 0.998, 0.0062, 0.9991], ["Si", 0.1653, 0.3414, 0.0007], ["Si", 0.3374, 0.6724, 0.9994], ["Si", 0.3312, 0.1693, 0.001], ["Si", 0.4961, 0.4992, 0.9994], ["Si", 0.669, 0.835, 0.0009], ["Si", 0.5018, 0.0034, 0.0004], ["Si", 0.6638, 0.3381, 0.998], ["Si", 0.8368, 0.6742, 0.9983], ["Si", 0.8374, 0.1712, 0.9998], ["C", 0.1676, 0.6686, 0.0132], ["C", 0.3333, 0.0014, 0.0133], ["C", 0.1642, 0.1702, 0.0134], ["C", 0.3343, 0.505, 0.0139], ["C", 0.5021, 0.8375, 0.0141], ["C", 0.4987, 0.3344, 0.014], ["C", 0.667, 0.6662, 0.0133], ["C", 0.8348, 0.0039, 0.0141], ["C", 0.6691, 0.1724, 0.0123], ["C", 0.8317, 0.504, 0.0123], ["C", 0.0039, 0.8402, 0.0118], ["C", 0.9982, 0.3364, 0.0146], ["Si", 0.1669, 0.667, 0.0547], ["Si", 0.333, 0.9996, 0.055], ["Si", 0.1657, 0.1669, 0.0551], ["Si", 0.3337, 0.5012, 0.0552], ["Si", 0.5, 0.8337, 0.0553], ["Si", 0.5002, 0.3338, 0.0552], ["Si", 0.6667, 0.6659, 0.0548], ["Si", 0.8341, 0.0009, 0.0554], ["Si", 0.6674, 0.1682, 0.0547], ["Si", 0.8325, 0.5006, 0.0544], ["Si", 0.0007, 0.8346, 0.0545], ["Si", 0.9995, 0.3339, 0.0555], ["C", 0.1667, 0.5, 0.069], ["C", 0.3333, 0.8333, 0.069], ["C", 0.1667, 1.0, 0.069], ["C", 0.3333, 0.3333, 0.069], ["C", 0.5, 0.6667, 0.069], ["C", 0.5, 0.1667, 0.069], ["C", 0.6667, 0.5, 0.069], ["C", 0.8333, 0.8333, 0.069], ["C", 0.6667, 1.0, 0.069], ["C", 0.8333, 0.3333, 0.069], ["C", 0.0, 0.6667, 0.069], ["C", 0.0, 0.1667, 0.069], ["Si", 0.1667, 0.5, 0.1105], ["Si", 0.3333, 0.8333, 0.1105], ["Si", 0.1667, 1.0, 0.1105], ["Si", 0.3333, 0.3333, 0.1105], ["Si", 0.5, 0.6667, 0.1105], ["Si", 0.5, 0.1667, 0.1105], ["Si", 0.6667, 0.5, 0.1105], ["Si", 0.8333, 0.8333, 0.1105], ["Si", 0.6667, 1.0, 0.1105], ["Si", 0.8333, 0.3333, 0.1105], ["Si", 0.0, 0.6667, 0.1105], ["Si", 0.0, 0.1667, 0.1105], ["C", 0.1667, 0.6667, 0.1244], ["C", 0.3333, 0.0, 0.1244], ["C", 0.1667, 0.1667, 0.1244], ["C", 0.3333, 0.5, 0.1244], ["C", 0.5, 0.8333, 0.1244], ["C", 0.5, 0.3333, 0.1244], ["C", 0.6667, 0.6667, 0.1244], ["C", 0.8333, 0.0, 0.1244], ["C", 0.6667, 0.1667, 0.1244], ["C", 0.8333, 0.5, 0.1244], ["C", 0.0, 0.8333, 0.1244], ["C", 0.0, 0.3333, 0.1244], ["Si", 0.1667, 0.6667, 0.1658], ["Si", 0.3333, 0.0, 0.1658], ["Si", 0.1667, 0.1667, 0.1658], ["Si", 0.3333, 0.5, 0.1658], ["Si", 0.5, 0.8333, 0.1658], ["Si", 0.5, 0.3333, 0.1658], ["Si", 0.6667, 0.6667, 0.1658], ["Si", 0.8333, 0.0, 0.1658], ["Si", 0.6667, 0.1667, 0.1658], ["Si", 0.8333, 0.5, 0.1658], ["Si", 0.0, 0.8333, 0.1658], ["Si", 0.0, 0.3333, 0.1658], ["C", 1.0, 0.5, 0.1795], ["C", 0.1667, 0.8333, 0.1795], ["C", 0.0, 0.0, 0.1795], ["C", 0.1667, 0.3333, 0.1795], ["C", 0.3333, 0.6667, 0.1795], ["C", 0.3333, 0.1667, 0.1795], ["C", 0.5, 0.5, 0.1795], ["C", 0.6667, 0.8333, 0.1795], ["C", 0.5, 1.0, 0.1795], ["C", 0.6667, 0.3333, 0.1795], ["C", 0.8333, 0.6667, 0.1795], ["C", 0.8333, 0.1667, 0.1795], ["Si", 1.0, 0.5, 0.2211], ["Si", 0.1667, 0.8333, 0.2211], ["Si", 0.0, 0.0, 0.2211], ["Si", 0.1667, 0.3333, 0.2211], ["Si", 0.3333, 0.6667, 0.2211], ["Si", 0.3333, 0.1667, 0.2211], ["Si", 0.5, 0.5, 0.2211], ["Si", 0.6667, 0.8333, 0.2211], ["Si", 0.5, 1.0, 0.2211], ["Si", 0.6667, 0.3333, 0.2211], ["Si", 0.8333, 0.6667, 0.2211], ["Si", 0.8333, 0.1667, 0.2211], ["C", 0.1667, 0.6667, 0.2349], ["C", 0.3333, 0.0, 0.2349], ["C", 0.1667, 0.1667, 0.2349], ["C", 0.3333, 0.5, 0.2349], ["C", 0.5, 0.8333, 0.2349], ["C", 0.5, 0.3333, 0.2349], ["C", 0.6667, 0.6667, 0.2349], ["C", 0.8333, 0.0, 0.2349], ["C", 0.6667, 0.1667, 0.2349], ["C", 0.8333, 0.5, 0.2349], ["C", 0.0, 0.8333, 0.2349], ["C", 0.0, 0.3333, 0.2349], ["H", 0.1667, 0.6667, 0.2584], ["H", 0.3333, 0.0, 0.2584], ["H", 0.1667, 0.1667, 0.2584], ["H", 0.3333, 0.5, 0.2584], ["H", 0.5, 0.8333, 0.2584], ["H", 0.5, 0.3333, 0.2584], ["H", 0.6667, 0.6667, 0.2584], ["H", 0.8333, 0.0, 0.2584], ["H", 0.6667, 0.1667, 0.2584], ["H", 0.8333, 0.5, 0.2584], ["H", 0.0, 0.8333, 0.2584], ["H", 0.0, 0.3333, 0.2584], ["O", 0.9961, 0.6483, 0.9112], ["Tb", 0.6675, 0.5432, 0.9351], ["Tb", 0.162, 0.603, 0.9341], ["O", 0.4768, 0.9836, 0.637], ["Tb", 0.047, 0.8649, 0.9299], ["O", 0.5563, 0.0674, 0.9012], ["O", 0.4854, 0.4836, 0.9638], ["Si", 0.5395, 0.1178, 0.8285], ["O", 0.683, 0.8196, 0.636], ["O", 0.7808, 0.9567, 0.7963], ["O", 0.9138, 0.6008, 0.8563], ["O", 0.0726, 0.5368, 0.6989], ["Si", 0.8992, 0.5173, 0.8883], ["O", 0.2247, 0.0694, 0.9096], ["Tb", 0.0027, 0.2179, 0.7992], ["O", 0.2493, 0.9339, 0.703], ["O", 0.0433, 0.0319, 0.8146], ["Tb", 0.0604, 0.8988, 0.7325], ["O", 0.4796, 0.2245, 0.8149], ["O", 0.0227, 0.5108, 0.6386], ["O", 0.5986, 0.9206, 0.8621], ["O", 0.852, 0.1674, 0.9635], ["Tb", 0.8178, 0.0237, 0.7251], ["Tb", 0.5212, 0.3815, 0.8602], ["O", 0.9747, 0.1979, 0.85], ["O", 0.4081, 0.999, 0.8501], ["O", 0.6542, 0.8077, 0.6958], ["Si", 0.9037, 0.8964, 0.8003], ["O", 0.6596, 0.3416, 0.6392], ["O", 0.9527, 0.6956, 0.704], ["O", 0.6375, 0.5161, 0.6852], ["Si", 0.9063, 0.0908, 0.9396], ["O", 0.8781, 0.4817, 0.743], ["O", 0.5721, 0.0334, 0.8026], ["O", 0.3856, 0.5481, 0.6848], ["Tb", 0.9515, 0.3268, 0.6695], ["O", 0.4599, 0.4129, 0.9053], ["O", 0.236, 0.1996, 0.7108], ["O", 0.6748, 0.2259, 0.8481], ["O", 0.4842, 0.6256, 0.736], ["Si", 0.8551, 0.714, 0.8588], ["O", 0.8059, 0.4094, 0.6873], ["O", 0.1732, 0.8273, 0.9616], ["O", 0.3556, 0.7991, 0.8971], ["O", 0.7219, 0.416, 0.7895], ["O", 0.4825, 0.5059, 0.6353], ["Si", 0.4285, 0.5509, 0.899], ["Si", 0.4655, 0.9356, 0.8774], ["O", 0.71, 0.1053, 0.6969], ["Si", 0.6469, 0.3765, 0.6735], ["O", 0.5026, 0.0072, 0.9641], ["Si", 0.5559, 0.3761, 0.7945], ["Tb", 0.7985, 0.1724, 0.8809], ["O", 0.0313, 0.1143, 0.7532], ["O", 0.1938, 0.3698, 0.64], ["O", 0.9969, 0.496, 0.9642], ["Tb", 0.4519, 0.3988, 0.7181], ["Tb", 0.6005, 0.7405, 0.841], ["O", 0.4205, 0.8081, 0.6973], ["Tb", 0.1875, 0.0557, 0.6683], ["Si", 0.3499, 0.5158, 0.6497], ["O", 0.5368, 0.4917, 0.8154], ["Tb", 0.8075, 0.7543, 0.6716], ["O", 0.4672, 0.3755, 0.7658], ["Si", 0.7704, 0.3406, 0.7634], ["Si", 0.4859, 0.7031, 0.7059], ["O", 0.3237, 0.1679, 0.9651], ["Tb", 0.4745, 0.1502, 0.936], ["Tb", 0.1698, 0.4192, 0.8587], ["O", 0.2606, 0.4853, 0.9087], ["O", 0.8483, 0.6917, 0.962], ["O", 0.6805, 0.8407, 0.966], ["O", 0.3363, 0.1825, 0.6367], ["O", 0.9736, 0.4171, 0.8844], ["O", 0.8294, 0.7743, 0.8266], ["O", 0.2324, 0.3913, 0.7452], ["O", 0.1688, 0.8526, 0.6389], ["O", 0.0011, 0.9945, 0.6388], ["Tb", 0.2071, 0.7378, 0.6736], ["O", 0.6457, 0.3377, 0.9614], ["O", 0.512, 0.2438, 0.6909], ["Tb", 0.2504, 0.2801, 0.9335], ["O", 0.9882, 0.016, 0.9601], ["O", 0.8234, 0.1556, 0.6375], ["O", 0.1879, 0.4284, 0.8104], ["O", 0.4172, 0.5737, 0.8636], ["Tb", 0.3762, 0.5234, 0.7808], ["Tb", 0.0974, 0.0829, 0.8677], ["O", 0.5623, 0.6822, 0.9144], ["O", 0.839, 0.6558, 0.6356], ["O", 0.6866, 0.6234, 0.8682], ["O", 0.9173, 0.827, 0.7706], ["O", 0.7287, 0.4246, 0.8979], ["O", 0.9538, 0.9469, 0.7002], ["O", 0.3493, 0.6879, 0.9634], ["O", 0.6102, 0.9476, 0.751], ["O", 0.0082, 0.2367, 0.7067], ["O", 0.7715, 0.0064, 0.917], ["Si", 0.6132, 0.9241, 0.7857], ["O", 0.1594, 0.3484, 0.9656], ["Tb", 0.5054, 0.0599, 0.7179], ["Tb", 0.6329, 0.9612, 0.6602], ["Tb", 0.5468, 0.8605, 0.9351], ["O", 0.2797, 0.286, 0.8594], ["O", 0.3381, 0.6566, 0.6376], ["O", 0.8574, 0.2617, 0.7741], ["O", 0.0278, 0.1797, 0.9135], ["Si", 0.1284, 0.2417, 0.7291], ["Si", 0.927, 0.5348, 0.71], ["O", 0.6206, 0.2353, 0.7468], ["O", 0.9507, 0.8503, 0.8798], ["O", 0.5096, 0.7581, 0.7974]]}, "structure_after_r2scan": {"lattice_angstrom": [[9.228, 5.328, 0.0], [-9.228, 5.328, 0.0], [0.0, 0.0, 45.56]], "sites_fractional": [["Si", 0.0028, 0.5014, 0.6036], ["Si", 0.1651, 0.8369, 0.6025], ["Si", 0.9995, 0.9992, 0.6027], ["Si", 0.1675, 0.3331, 0.6011], ["Si", 0.3348, 0.6681, 0.6002], ["Si", 0.3341, 0.1693, 0.6017], ["Si", 0.5012, 0.4997, 0.5992], ["Si", 0.6729, 0.8268, 0.6006], ["Si", 0.4927, 0.9978, 0.6018], ["Si", 0.6648, 0.3326, 0.6025], ["Si", 0.8368, 0.6631, 0.6012], ["Si", 0.8273, 0.1599, 0.6015], ["C", 0.1679, 0.669, 0.5889], ["C", 0.3306, 0.0007, 0.5876], ["C", 0.1661, 0.1676, 0.5881], ["C", 0.3323, 0.5, 0.587], ["C", 0.5032, 0.8329, 0.5885], ["C", 0.5012, 0.3338, 0.5875], ["C", 0.6686, 0.662, 0.5866], ["C", 0.8336, 0.9984, 0.5875], ["C", 0.663, 0.1651, 0.5885], ["C", 0.8347, 0.4954, 0.5883], ["C", 0.9998, 0.8336, 0.5877], ["C", 0.9986, 0.3311, 0.5895], ["Si", 0.1665, 0.6674, 0.5467], ["Si", 0.3325, 0.0001, 0.5464], ["Si", 0.1661, 0.1666, 0.5465], ["Si", 0.3328, 0.4997, 0.5456], ["Si", 0.5007, 0.8335, 0.5465], ["Si", 0.5006, 0.3333, 0.5462], ["Si", 0.6674, 0.6658, 0.5457], ["Si", 0.8337, 0.9997, 0.5463], ["Si", 0.6657, 0.1665, 0.5467], ["Si", 0.8336, 0.4987, 0.5467], ["Si", 0.0002, 0.8337, 0.5465], ["Si", 0.9994, 0.3326, 0.5468], ["C", 0.1667, 0.5, 0.5325], ["C", 0.3333, 0.8333, 0.5325], ["C", 0.1667, 1.0, 0.5325], ["C", 0.3333, 0.3333, 0.5325], ["C", 0.5, 0.6667, 0.5325], ["C", 0.5, 0.1667, 0.5325], ["C", 0.6667, 0.5, 0.5325], ["C", 0.8333, 0.8333, 0.5325], ["C", 0.6667, 1.0, 0.5325], ["C", 0.8333, 0.3333, 0.5325], ["C", 0.0, 0.6667, 0.5325], ["C", 0.0, 0.1667, 0.5325], ["Si", 0.1667, 0.5, 0.491], ["Si", 0.3333, 0.8333, 0.491], ["Si", 0.1667, 1.0, 0.491], ["Si", 0.3333, 0.3333, 0.491], ["Si", 0.5, 0.6667, 0.491], ["Si", 0.5, 0.1667, 0.491], ["Si", 0.6667, 0.5, 0.491], ["Si", 0.8333, 0.8333, 0.491], ["Si", 0.6667, 1.0, 0.491], ["Si", 0.8333, 0.3333, 0.491], ["Si", 0.0, 0.6667, 0.491], ["Si", 0.0, 0.1667, 0.491], ["C", 0.1667, 0.6667, 0.4771], ["C", 0.3333, 0.0, 0.4771], ["C", 0.1667, 0.1667, 0.4771], ["C", 0.3333, 0.5, 0.4771], ["C", 0.5, 0.8333, 0.4771], ["C", 0.5, 0.3333, 0.4771], ["C", 0.6667, 0.6667, 0.4771], ["C", 0.8333, 0.0, 0.4771], ["C", 0.6667, 0.1667, 0.4771], ["C", 0.8333, 0.5, 0.4771], ["C", 0.0, 0.8333, 0.4771], ["C", 0.0, 0.3333, 0.4771], ["Si", 0.1667, 0.6667, 0.4357], ["Si", 0.3333, 0.0, 0.4357], ["Si", 0.1667, 0.1667, 0.4357], ["Si", 0.3333, 0.5, 0.4357], ["Si", 0.5, 0.8333, 0.4357], ["Si", 0.5, 0.3333, 0.4357], ["Si", 0.6667, 0.6667, 0.4357], ["Si", 0.8333, 0.0, 0.4357], ["Si", 0.6667, 0.1667, 0.4357], ["Si", 0.8333, 0.5, 0.4357], ["Si", 0.0, 0.8333, 0.4357], ["Si", 0.0, 0.3333, 0.4357], ["C", 1.0, 0.5, 0.422], ["C", 0.1667, 0.8333, 0.422], ["C", 0.0, 0.0, 0.422], ["C", 0.1667, 0.3333, 0.422], ["C", 0.3333, 0.6667, 0.422], ["C", 0.3333, 0.1667, 0.422], ["C", 0.5, 0.5, 0.422], ["C", 0.6667, 0.8333, 0.422], ["C", 0.5, 1.0, 0.422], ["C", 0.6667, 0.3333, 0.422], ["C", 0.8333, 0.6667, 0.422], ["C", 0.8333, 0.1667, 0.422], ["Si", 1.0, 0.5, 0.3804], ["Si", 0.1667, 0.8333, 0.3804], ["Si", 0.0, 0.0, 0.3804], ["Si", 0.1667, 0.3333, 0.3804], ["Si", 0.3333, 0.6667, 0.3804], ["Si", 0.3333, 0.1667, 0.3804], ["Si", 0.5, 0.5, 0.3804], ["Si", 0.6667, 0.8333, 0.3804], ["Si", 0.5, 1.0, 0.3804], ["Si", 0.6667, 0.3333, 0.3804], ["Si", 0.8333, 0.6667, 0.3804], ["Si", 0.8333, 0.1667, 0.3804], ["C", 0.1667, 0.6667, 0.3666], ["C", 0.3333, 0.0, 0.3666], ["C", 0.1667, 0.1667, 0.3666], ["C", 0.3333, 0.5, 0.3666], ["C", 0.5, 0.8333, 0.3666], ["C", 0.5, 0.3333, 0.3666], ["C", 0.6667, 0.6667, 0.3666], ["C", 0.8333, 0.0, 0.3666], ["C", 0.6667, 0.1667, 0.3666], ["C", 0.8333, 0.5, 0.3666], ["C", 0.0, 0.8333, 0.3666], ["C", 0.0, 0.3333, 0.3666], ["H", 0.1667, 0.6667, 0.3431], ["H", 0.3333, 0.0, 0.3431], ["H", 0.1667, 0.1667, 0.3431], ["H", 0.3333, 0.5, 0.3431], ["H", 0.5, 0.8333, 0.3431], ["H", 0.5, 0.3333, 0.3431], ["H", 0.6667, 0.6667, 0.3431], ["H", 0.8333, 0.0, 0.3431], ["H", 0.6667, 0.1667, 0.3431], ["H", 0.8333, 0.5, 0.3431], ["H", 0.0, 0.8333, 0.3431], ["H", 0.0, 0.3333, 0.3431], ["Si", 0.996, 0.4981, 0.0007], ["Si", 0.1692, 0.8315, 0.999], ["Si", 0.9964, 0.0021, 0.9994], ["Si", 0.1654, 0.3399, 0.9999], ["Si", 0.3339, 0.6678, 0.9999], ["Si", 0.3331, 0.1666, 0.0007], ["Si", 0.4987, 0.4988, 0.9997], ["Si", 0.6678, 0.8331, 0.0007], ["Si", 0.5015, 0.0004, 0.0003], ["Si", 0.6654, 0.3362, 0.9993], ["Si", 0.8344, 0.6707, 0.9994], ["Si", 0.8366, 0.1682, 0.0], ["C", 0.1661, 0.6658, 0.0138], ["C", 0.3338, 0.9996, 0.0135], ["C", 0.1649, 0.1684, 0.0124], ["C", 0.3341, 0.5019, 0.0137], ["C", 0.5004, 0.8342, 0.0138], ["C", 0.4988, 0.3326, 0.0141], ["C", 0.6666, 0.6661, 0.0138], ["C", 0.8337, 0.0012, 0.0142], ["C", 0.669, 0.1694, 0.0126], ["C", 0.831, 0.5023, 0.0135], ["C", 0.0025, 0.8374, 0.0123], ["C", 0.9984, 0.3334, 0.0146], ["Si", 0.1667, 0.6665, 0.055], ["Si", 0.3334, 0.9995, 0.0551], ["Si", 0.1659, 0.1668, 0.0548], ["Si", 0.3335, 0.5004, 0.055], ["Si", 0.4997, 0.8331, 0.0552], ["Si", 0.5, 0.3333, 0.0552], ["Si", 0.6664, 0.666, 0.055], ["Si", 0.8338, 0.0003, 0.0554], ["Si", 0.6674, 0.1675, 0.0548], ["Si", 0.8323, 0.5003, 0.055], ["Si", 0.0004, 0.8342, 0.0547], ["Si", 0.9997, 0.3332, 0.0554], ["C", 0.1667, 0.5, 0.069], ["C", 0.3333, 0.8333, 0.069], ["C", 0.1667, 1.0, 0.069], ["C", 0.3333, 0.3333, 0.069], ["C", 0.5, 0.6667, 0.069], ["C", 0.5, 0.1667, 0.069], ["C", 0.6667, 0.5, 0.069], ["C", 0.8333, 0.8333, 0.069], ["C", 0.6667, 1.0, 0.069], ["C", 0.8333, 0.3333, 0.069], ["C", 0.0, 0.6667, 0.069], ["C", 0.0, 0.1667, 0.069], ["Si", 0.1667, 0.5, 0.1105], ["Si", 0.3333, 0.8333, 0.1105], ["Si", 0.1667, 1.0, 0.1105], ["Si", 0.3333, 0.3333, 0.1105], ["Si", 0.5, 0.6667, 0.1105], ["Si", 0.5, 0.1667, 0.1105], ["Si", 0.6667, 0.5, 0.1105], ["Si", 0.8333, 0.8333, 0.1105], ["Si", 0.6667, 1.0, 0.1105], ["Si", 0.8333, 0.3333, 0.1105], ["Si", 0.0, 0.6667, 0.1105], ["Si", 0.0, 0.1667, 0.1105], ["C", 0.1667, 0.6667, 0.1244], ["C", 0.3333, 0.0, 0.1244], ["C", 0.1667, 0.1667, 0.1244], ["C", 0.3333, 0.5, 0.1244], ["C", 0.5, 0.8333, 0.1244], ["C", 0.5, 0.3333, 0.1244], ["C", 0.6667, 0.6667, 0.1244], ["C", 0.8333, 0.0, 0.1244], ["C", 0.6667, 0.1667, 0.1244], ["C", 0.8333, 0.5, 0.1244], ["C", 0.0, 0.8333, 0.1244], ["C", 0.0, 0.3333, 0.1244], ["Si", 0.1667, 0.6667, 0.1658], ["Si", 0.3333, 0.0, 0.1658], ["Si", 0.1667, 0.1667, 0.1658], ["Si", 0.3333, 0.5, 0.1658], ["Si", 0.5, 0.8333, 0.1658], ["Si", 0.5, 0.3333, 0.1658], ["Si", 0.6667, 0.6667, 0.1658], ["Si", 0.8333, 0.0, 0.1658], ["Si", 0.6667, 0.1667, 0.1658], ["Si", 0.8333, 0.5, 0.1658], ["Si", 0.0, 0.8333, 0.1658], ["Si", 0.0, 0.3333, 0.1658], ["C", 1.0, 0.5, 0.1795], ["C", 0.1667, 0.8333, 0.1795], ["C", 0.0, 0.0, 0.1795], ["C", 0.1667, 0.3333, 0.1795], ["C", 0.3333, 0.6667, 0.1795], ["C", 0.3333, 0.1667, 0.1795], ["C", 0.5, 0.5, 0.1795], ["C", 0.6667, 0.8333, 0.1795], ["C", 0.5, 1.0, 0.1795], ["C", 0.6667, 0.3333, 0.1795], ["C", 0.8333, 0.6667, 0.1795], ["C", 0.8333, 0.1667, 0.1795], ["Si", 1.0, 0.5, 0.2211], ["Si", 0.1667, 0.8333, 0.2211], ["Si", 0.0, 0.0, 0.2211], ["Si", 0.1667, 0.3333, 0.2211], ["Si", 0.3333, 0.6667, 0.2211], ["Si", 0.3333, 0.1667, 0.2211], ["Si", 0.5, 0.5, 0.2211], ["Si", 0.6667, 0.8333, 0.2211], ["Si", 0.5, 1.0, 0.2211], ["Si", 0.6667, 0.3333, 0.2211], ["Si", 0.8333, 0.6667, 0.2211], ["Si", 0.8333, 0.1667, 0.2211], ["C", 0.1667, 0.6667, 0.2349], ["C", 0.3333, 0.0, 0.2349], ["C", 0.1667, 0.1667, 0.2349], ["C", 0.3333, 0.5, 0.2349], ["C", 0.5, 0.8333, 0.2349], ["C", 0.5, 0.3333, 0.2349], ["C", 0.6667, 0.6667, 0.2349], ["C", 0.8333, 0.0, 0.2349], ["C", 0.6667, 0.1667, 0.2349], ["C", 0.8333, 0.5, 0.2349], ["C", 0.0, 0.8333, 0.2349], ["C", 0.0, 0.3333, 0.2349], ["H", 0.1667, 0.6667, 0.2584], ["H", 0.3333, 0.0, 0.2584], ["H", 0.1667, 0.1667, 0.2584], ["H", 0.3333, 0.5, 0.2584], ["H", 0.5, 0.8333, 0.2584], ["H", 0.5, 0.3333, 0.2584], ["H", 0.6667, 0.6667, 0.2584], ["H", 0.8333, 0.0, 0.2584], ["H", 0.6667, 0.1667, 0.2584], ["H", 0.8333, 0.5, 0.2584], ["H", 0.0, 0.8333, 0.2584], ["H", 0.0, 0.3333, 0.2584], ["O", 0.9694, 0.6077, 0.9141], ["Tb", 0.6714, 0.5273, 0.9349], ["Tb", 0.1479, 0.5519, 0.9349], ["O", 0.4746, 0.9819, 0.6373], ["Tb", 0.0337, 0.8333, 0.9315], ["O", 0.5184, 0.0266, 0.9009], ["O", 0.4996, 0.4899, 0.9641], ["Si", 0.5075, 0.0714, 0.8274], ["O", 0.6858, 0.8124, 0.6361], ["O", 0.7643, 0.9117, 0.7967], ["O", 0.903, 0.5598, 0.8583], ["O", 0.0573, 0.5111, 0.7004], ["Si", 0.8882, 0.4783, 0.8905], ["O", 0.1911, 0.0361, 0.909], ["Tb", 0.9872, 0.1788, 0.7995], ["O", 0.2275, 0.9039, 0.7026], ["O", 0.0207, 0.9925, 0.8169], ["Tb", 0.0424, 0.8732, 0.7324], ["O", 0.4442, 0.1648, 0.8099], ["O", 0.0225, 0.5061, 0.6395], ["O", 0.5811, 0.891, 0.864], ["O", 0.8499, 0.1614, 0.9636], ["Tb", 0.7961, 0.9973, 0.7272], ["Tb", 0.4979, 0.3308, 0.8597], ["O", 0.9474, 0.1672, 0.8499], ["O", 0.3777, 0.947, 0.8484], ["O", 0.6293, 0.7807, 0.6963], ["Si", 0.8878, 0.8539, 0.8016], ["O", 0.6534, 0.329, 0.6388], ["O", 0.9279, 0.6606, 0.7057], ["O", 0.6228, 0.4843, 0.6859], ["Si", 0.8869, 0.0696, 0.9402], ["O", 0.8532, 0.4375, 0.7432], ["O", 0.5669, 0.9955, 0.8051], ["O", 0.3687, 0.5246, 0.6849], ["Tb", 0.9572, 0.312, 0.6688], ["O", 0.4529, 0.3759, 0.9067], ["O", 0.2171, 0.168, 0.7104], ["O", 0.6259, 0.1913, 0.8492], ["O", 0.4636, 0.5938, 0.7366], ["Si", 0.8384, 0.6684, 0.8597], ["O", 0.7927, 0.3775, 0.6871], ["O", 0.1725, 0.8251, 0.9631], ["O", 0.3289, 0.7525, 0.8955], ["O", 0.7048, 0.3626, 0.791], ["O", 0.4836, 0.5046, 0.6356], ["Si", 0.4219, 0.5129, 0.899], ["Si", 0.4367, 0.8943, 0.877], ["O", 0.6872, 0.074, 0.6988], ["Si", 0.6335, 0.346, 0.6735], ["O", 0.5054, 0.0018, 0.9639], ["Si", 0.5379, 0.3263, 0.7932], ["Tb", 0.7708, 0.1492, 0.881], ["O", 0.0175, 0.0781, 0.7532], ["O", 0.1905, 0.3629, 0.6396], ["O", 0.9865, 0.4879, 0.9658], ["Tb", 0.4325, 0.3698, 0.7176], ["Tb", 0.5921, 0.7109, 0.8449], ["O", 0.3919, 0.7755, 0.6998], ["Tb", 0.1819, 0.037, 0.6668], ["Si", 0.3463, 0.5073, 0.6494], ["O", 0.5183, 0.4368, 0.8156], ["Tb", 0.7812, 0.7208, 0.6732], ["O", 0.4607, 0.3444, 0.7643], ["Si", 0.7499, 0.293, 0.7631], ["Si", 0.464, 0.6761, 0.7072], ["O", 0.3324, 0.1624, 0.9645], ["Tb", 0.4939, 0.1557, 0.9359], ["Tb", 0.1558, 0.3836, 0.8592], ["O", 0.2546, 0.4474, 0.9084], ["O", 0.8408, 0.6834, 0.9631], ["O", 0.6786, 0.8412, 0.9656], ["O", 0.3347, 0.1801, 0.6368], ["O", 0.9735, 0.3889, 0.8873], ["O", 0.8117, 0.7291, 0.8278], ["O", 0.2186, 0.3544, 0.7464], ["O", 0.1657, 0.8449, 0.6387], ["O", 0.0044, 0.003, 0.6382], ["Tb", 0.1847, 0.7104, 0.6731], ["O", 0.6539, 0.3375, 0.9628], ["O", 0.4976, 0.2122, 0.6905], ["Tb", 0.2274, 0.2414, 0.933], ["O", 0.9831, 0.0075, 0.9603], ["O", 0.8126, 0.1451, 0.6377], ["O", 0.1739, 0.3884, 0.8108], ["O", 0.4077, 0.5274, 0.8633], ["Tb", 0.3666, 0.4858, 0.7822], ["Tb", 0.0631, 0.044, 0.8695], ["O", 0.5522, 0.6558, 0.9125], ["O", 0.8437, 0.6537, 0.636], ["O", 0.6713, 0.5711, 0.8697], ["O", 0.9118, 0.7894, 0.7724], ["O", 0.7197, 0.3629, 0.8996], ["O", 0.9244, 0.9139, 0.7011], ["O", 0.3376, 0.674, 0.9636], ["O", 0.5846, 0.9011, 0.7529], ["O", 0.9915, 0.2101, 0.7079], ["O", 0.7499, 0.9935, 0.9176], ["Si", 0.5961, 0.88, 0.7873], ["O", 0.1612, 0.3515, 0.9643], ["Tb", 0.4781, 0.0223, 0.7179], ["Tb", 0.6239, 0.9455, 0.6599], ["Tb", 0.5255, 0.8337, 0.9347], ["O", 0.2567, 0.2424, 0.8606], ["O", 0.338, 0.6516, 0.6383], ["O", 0.8379, 0.2103, 0.7711], ["O", 0.0064, 0.1532, 0.9134], ["Si", 0.111, 0.2089, 0.7295], ["Si", 0.9073, 0.5012, 0.7109], ["O", 0.5944, 0.1889, 0.7486], ["O", 0.9236, 0.8063, 0.881], ["O", 0.4948, 0.7172, 0.8009]]}, "definitions": "The barrier for holes is the channel's valence edge less the insulator's, and that for electrons is the insulator's conduction edge less the channel's. By our own rule, the glass's valence edge passes over one filled level for every 20 anions, which in oxides usually puts it 0.2 to 0.7 eV under the highest, and with nitrogen can put it further. Its conduction edge passes over up to as many empty levels that are spread over fewer than ten atoms.", "run_times": ["r²SCAN and HSE06 on the channel's crystal in our DFT code (8 atoms): 8 s on 16 vCPUs (Intel Xeon).", "melt, quench and vibrations of the glass with PET-MAD, 6 runs (108 atoms): 1,714 to 2,424 s each on 4 vCPUs (AMD EPYC).", "r²SCAN relaxation of the glass in our DFT code, 6 runs (108 atoms): 284 to 584 s each on 16 vCPUs (Intel Xeon).", "levels of the glass in our DFT code, once with HSE06 and twice with dielectric-dependent PBE0, 6 runs (108 atoms): 328 to 396 s each on 16 vCPUs (Intel Xeon).", "melt and quench of the insulator on the channel with PET-MAD, 10 runs (280 atoms): 717 to 1,621 s each on 16 vCPUs (AMD EPYC, Intel Xeon).", "r²SCAN relaxation of the stack in our DFT code, 10 runs (376 atoms): 238 to 366 s each on 16 vCPUs (Intel Xeon)."]}